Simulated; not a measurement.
{"formula": "Ni2Sn5", "space_group": "C2/c", "property": "relaxed structure and formation energy", "method": {"name": "r²SCAN", "program": "dft", "known_error": "On alloys and other crystals with few anions or none in our tests, it missed measured formation enthalpies by 0.05 eV per atom and volumes by 1.5% on average. Its competing phases and elements may have used any of our builds. Put on one zero, their energies agreed within 0.13 meV per atom in nine of ten, but about one magnetic run in fifty ended in another state."}, "notes": ["A learned potential took the relaxation's first steps, and DFT finished it. No distortion of lower symmetry was looked for, except any that an order of spins or orbitals brings, so the crystal may be unstable against one.", "The values with spin–orbit coupling rest on a further run, with no atom moved. All the others leave it out.", "The hull is built from a list of measured and predicted phases of these elements, in the same method. Most of those were relaxed by a learned potential and then loosely by DFT, which in a few left the potential's cell as it was.", "In our tests the cohesive energies of 22 transition metals missed by 0.4 eV per atom on average, and a compound carries its elements' errors in proportion.", "The states at the Fermi level are averaged over about 0.1 eV.", "A label such as Sn1 counts that element's sites, in the structure's order.", "The formation energy is relative to ferromagnetic fcc Ni and grey Sn.", "Our list of phases has no other structure of this formula, so none was compared.", "r²SCAN puts grey tin, the reference for Sn, about 0.1 eV per atom too far below white tin, the metal (against the real difference in Mehl et al., arXiv:2010.07168). So a metal's formation energy can be about 0.1 eV too high for each Sn atom, as our fit to measured intermetallics also finds, with a wide scatter. That changes its energy above the hull only where elemental Sn is a competing phase."], "structure": {"cell": {"a": 14.193, "b": 6.568, "c": 6.394, "beta": 103.98}, "sites": [["Ni", "8f", 0.1145, 0.2348, 0.0979], ["Sn", "4e", 0, 0.9432, 0.25], ["Sn", "8f", 0.0904, 0.3924, 0.4562], ["Sn", "8f", 0.2108, 0.1056, 0.7888]], "relaxed_in": "r²SCAN", "before_relaxation": {"source": "a calculated one from the Alexandria database", "space_group": "C2/c", "cell": {"a": 14.436, "b": 6.555, "c": 6.503, "beta": 103.49}, "sites": [["Ni", "8f", 0.1159, 0.2315, 0.0953], ["Sn", "4e", 0, 0.9386, 0.25], ["Sn", "8f", 0.0915, 0.3944, 0.4499], ["Sn", "8f", 0.2117, 0.1044, 0.7862]]}}, "values": {"formation_energy_eV_per_atom": 0.018, "energy_above_hull_meV_per_atom": 138, "cohesive_energy_eV_per_atom": 3.64, "band_gap_eV": 0.0, "states_at_fermi_level_per_eV_per_atom": 0.39, "unenhanced_sommerfeld_coefficient_mJ_per_K2_per_mol_of_atoms": 0.93, "density_g_per_cm3": 8.16, "volume_Å3_per_atom": 20.66, "magnetic_order": "none", "formation_energy_with_spin_orbit_eV_per_atom": 0.022, "band_gap_with_spin_orbit_eV": 0.0, "states_at_fermi_level_with_spin_orbit_per_eV_per_atom": 0.39, "dimensions_of_bonding": 3, "is_polar": false, "nearest_neighbours_Å": {"Ni–Sn": 2.6}, "neighbours": {"Ni": "8 Sn at 2.60 to 3.03 Å", "Sn1": "4 Ni (2 at 2.69 and 2 at 2.83 Å) and 8 Sn at 2.96 to 3.36 Å", "Sn2": "3 Ni (1 at 2.60, 1 at 2.61 and 1 at 3.03 Å, the nearest two 130° apart) and 6 Sn at 3.04 to 3.36 Å", "Sn3": "3 Ni (1 at 2.63, 1 at 2.75 and 1 at 2.79 Å) and 4 Sn at 2.96 to 3.27 Å"}, "lowest_mixture_of_other_formulas": [{"formula": "NiSn", "space_group": "P6_3/mmc", "share_of_atoms": 0.571, "formation_energy_eV_per_atom": -0.21}, {"formula": "Sn", "share_of_atoms": 0.429}], "energy_above_that_mixture_meV_per_atom": 138}, "notes_on_the_results": {"notes": ["No lower state came from starting with parallel or opposed spins."]}, "run_times": {"relaxation_and_ground_state": ["The learned potential PET-OMat, first guess at the structure, which DFT may not use (14 atoms): 14 s on 4 vCPUs (AMD EPYC).", "r²SCAN single point, 2 runs (14 atoms): 19 s (120 k-points, light settings) and 52 s (48 k-points, spin-polarised) on 4 vCPUs.", "r²SCAN single point, 9 runs: from 11 s (14 atoms, 120 k-points, spin-polarised, light settings) to 29 s (28 atoms, 60 k-points, spin-polarised, light settings) on 16 vCPUs (Intel Xeon), summing to 2.8 min.", "r²SCAN relaxation, 2 runs (14 atoms): 28 s (144 k-points, 7 steps) and 30 s (336 k-points, 5 steps) on 16 vCPUs (Intel Xeon).", "r²SCAN single point with band energies (14 atoms, 144 k-points, bands at 229 k-points): 12 s on 16 vCPUs (AMD EPYC).", "r²SCAN single point with density of states (14 atoms, 75 k-points, 600-point k-mesh for the density of states): 9 s on 16 vCPUs (AMD EPYC).", "r²SCAN+SOC single point with density of states (14 atoms, 75 k-points, 600-point k-mesh for the density of states): 97 s on 16 vCPUs (Intel Xeon).", "Together these used 97 vCPU-minutes."]}}